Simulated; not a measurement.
{"formula": "Y2Te5", "space_group": "Cmcm", "property": "one free layer's structure and bands, and the energy to peel it off the crystal", "method": {"name": "r²SCAN+rVV10", "program": "dft", "known_error": "In our tests its exfoliation energies lay within the wide scatter of measurements for three crystals and 35% under the one measurement for a fourth, and of gapless layers only graphene has been compared, whose work function it put 0.3 eV too low."}, "notes": ["The layer's values leave out spin–orbit coupling.", "The shortest contact between the crystal's layers is Te–Te.", "The layer was relaxed with about 14 Å of vacuum between its images, keeping its symmetry, and wasn't tested for distortions or unstable vibrations. Its cell is converged to about 0.3% by its stress, with any steps made between relaxations in fixed cells.", "The space group and the ground state are the bulk crystal's, as are the sizes of the errors in the later notes, though their warnings about the method hold for the layer too."], "values": {"exfoliation_energy_meV_per_Å2": 23.1, "exfoliation_energy_meV_per_atom": 31, "layer_band_gap_eV": 0.0, "layer_states_at_fermi_level_per_eV_per_atom": 0.16, "layer_work_function_eV": 4.92, "layer_magnetic_order": "none", "layer_thickness_between_outermost_nuclei_Å": 18.05, "layer_strain_when_freed_percent": {"least": -0.1, "greatest": 0.1}, "layer_spacing_in_the_crystal_Å": 21.78, "shortest_contact_between_layers_Å": 4.32}, "structure": {"free_layer": {"layer_group_in_its_standard_setting": "p4/nmm", "cell": {"a": 4.358, "b": 4.358, "gamma": 90.0}, "columns": ["element", "x", "y", "height_Å"], "atoms": [["Y", 0.0, 0.0, -6.574], ["Y", 0.5, 0.5, -2.494], ["Y", 0.0, 0.0, 2.494], ["Y", 0.5, 0.5, 6.574], ["Te", 0.0, 0.5, -9.026], ["Te", 0.5, 0.0, -9.026], ["Te", 0.5, 0.5, -5.623], ["Te", 0.0, 0.0, -3.346], ["Te", 0.0, 0.5, 0.0], ["Te", 0.5, 0.0, 0.0], ["Te", 0.5, 0.5, 3.346], ["Te", 0.0, 0.0, 5.623], ["Te", 0.0, 0.5, 9.026], ["Te", 0.5, 0.0, 9.026]], "relaxed_in": "r²SCAN+rVV10"}, "bulk_crystal": {"cell": {"a": 4.364, "b": 43.56, "c": 4.352}, "sites": [["Y", "4c", 0, 0.099, 0.25], ["Y", "4c", 0, 0.3072, 0.25], ["Te", "4c", 0, 0.1732, 0.25], ["Te", "4c", 0, 0.379, 0.25], ["Te", "4c", 0, 0.5429, 0.25], ["Te", "4c", 0, 0.7502, 0.25], ["Te", "4c", 0, 0.9572, 0.25]], "relaxed_in": "r²SCAN+rVV10", "starting_structure": "a calculated one, made by putting other elements into a structure from the Materials Project or the Crystallography Open Database and relaxing it with the learned potential PET-OMat"}}, "ground_state": {"method": "r²SCAN+rVV10", "program": "dft", "energy_above_hull_meV_per_atom": 12, "magnetic_order": "none"}, "run_times": {"this_property": ["r²SCAN+rVV10 single point, 7 runs (14 atoms): from 9 s (169 k-points, cell with vacuum) to 47 s (507 k-points) on 16 vCPUs, summing to 3.5 min.", "r²SCAN+rVV10 relaxation in a fixed cell, 2 runs (14 atoms, 169 k-points, cell with vacuum): 10 s (4 steps) and 21 s (5 steps) on 16 vCPUs.", "r²SCAN+rVV10 single point with band energies (14 atoms, 169 k-points, bands at 69 k-points, cell with vacuum): 14 s on 16 vCPUs (AMD EPYC).", "Together these used 67 vCPU-minutes."]}}